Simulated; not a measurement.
{"series": "Single impacts of Ar at 50 eV on Mo(110), at 30° from the normal, aimed at point 2 of an evenly scattered sequence", "what_changes": "the surface's ending or coverage, and with it the atoms at the aim", "about": "These values are gathered from the members' own records, and the series may have further members that aren't given here. A pair of members is compared in the methods that have both. The methods disagree on it if two put it in opposite orders, each by more than any stated margin, and it's otherwise too close to tell if one is within that margin. Signs are counted likewise. A percentage is null where the mean size is within the margin. Agreement between methods doesn't show that they're right.", "quantities": [{"quantity": "the share of its energy that the projectile takes away, in %", "methods_and_checks": [{"for": ["Mo(110), with half a layer of O in threefold hollows (2×1)"], "about": "Each value is from one trajectory of a neutral atom into a slab at rest, by Born–Oppenheimer dynamics in VASP in the functional that is named. It hasn't been checked against measurements. The periodic cells are small, which can change what leaves and the damage. Such cells were tested against much larger ones with Ar, on a learned potential. Where either cell lost an atom off its top, both lost as many in about 70%. The counts of broken bonds differed by 28% of their mean. Bonds are judged by distance."}, {"for": ["bare Mo(110)"], "about": "Each value is from one trajectory of a neutral atom into a slab at rest, by Born–Oppenheimer dynamics in VASP in the functional that is named. In r²SCAN this method passed our check against measured scattering and trapping of noble gases on Pt and W, which doesn't test damage or sputtering. The periodic cells are small, which can change what leaves and the damage. Such cells were tested against much larger ones with Ar, on a learned potential. Where either cell lost an atom off its top, both lost as many in about 70%. The counts of broken bonds differed by 28% of their mean. Bonds are judged by distance."}], "members": [{"member": "Mo(110), with half a layer of O in threefold hollows (2×1)", "note": "In r²SCAN: The Ar is reflected, and keeps 10.76 eV (21.5% of its energy). Nothing else leaves within 702 fs. Once relaxed, atoms of the slab that have moved by over 1 Å: 2 O (the deepest began 1.1 Å above the host's top). The furthest move is 3.24 Å. Bonds between its remaining atoms that are broken: 3 Mo–O. New ones: 3 Mo–O (2.01 to 2.07 Å). Its own record lists a doubt.", "r²SCAN": 21.5}, {"member": "bare Mo(110)", "note": "In r²SCAN: The Ar is reflected, and keeps 7.32 eV (14.6% of its energy). Nothing else leaves within 494 fs. Once relaxed, atoms of the slab that have moved by over 1 Å: 4 Mo (the deepest began level with the host's top), of which 2 took a like atom's place. The furthest move is 3.07 Å. Bonds between its remaining atoms that are broken: 23 Mo–Mo. New ones: 13 Mo–Mo (2.40 to 3.10 Å). Its own record lists a doubt.", "r²SCAN": 14.6}]}, {"quantity": "the projectile's greatest depth beneath the top layer of Mo atoms, in Å", "methods_and_checks": [{"for": ["Mo(110), with half a layer of O in threefold hollows (2×1)"], "about": "Each value is from one trajectory of a neutral atom into a slab at rest, by Born–Oppenheimer dynamics in VASP in the functional that is named. It hasn't been checked against measurements. That layer's height is the one above which the slab at rest has about one such atom per 30 Å²."}, {"for": ["bare Mo(110)"], "about": "Each value is from one trajectory of a neutral atom into a slab at rest, by Born–Oppenheimer dynamics in VASP in the functional that is named. In r²SCAN this method passed our check against measured scattering and trapping of noble gases on Pt and W, which doesn't test damage or sputtering. That layer's height is the one above which the slab at rest has about one such atom per 30 Å²."}], "members": [{"member": "Mo(110), with half a layer of O in threefold hollows (2×1)", "note": "Its highest Mo, which is bonded to 10 Mo and 2 O, lies 0.0 Å above that layer, and its highest atom of any kind 1.1 Å. Its own record lists a doubt.", "r²SCAN": -1.47}, {"member": "bare Mo(110)", "note": "Its highest Mo, which is bonded to 10 Mo, lies 0.0 Å above that layer, and its highest atom of any kind 0.0 Å. Its own record lists a doubt.", "r²SCAN": -0.43}]}, {"quantity": "the greatest kinetic energy of any of the slab's atoms, in eV", "methods_and_checks": [{"for": ["Mo(110), with half a layer of O in threefold hollows (2×1)"], "about": "Each value is from one trajectory of a neutral atom into a slab at rest, by Born–Oppenheimer dynamics in VASP in the functional that is named. It hasn't been checked against measurements."}, {"for": ["bare Mo(110)"], "about": "Each value is from one trajectory of a neutral atom into a slab at rest, by Born–Oppenheimer dynamics in VASP in the functional that is named. In r²SCAN this method passed our check against measured scattering and trapping of noble gases on Pt and W, which doesn't test damage or sputtering."}], "members": [{"member": "Mo(110), with half a layer of O in threefold hollows (2×1)", "note": "Its own record lists a doubt.", "r²SCAN": 21.99}, {"member": "bare Mo(110)", "note": "Its own record lists a doubt.", "r²SCAN": 18.36}]}, {"quantity": "the potential energy at the step with the greatest force on the projectile, in eV", "methods_and_checks": ["Single points in VASP on structures from one r²SCAN trajectory for each member, counted from the slab at rest and the projectile far away. All the methods share those structures, and what an impact leaves is partly chance, so their agreement doesn't make a jump between members a trend. No such energy has been checked against a measurement."], "members": [{"member": "Mo(110), with half a layer of O in threefold hollows (2×1)", "note": "Its own record lists a doubt.", "r²SCAN": 18.61, "r²SCAN+rVV10": 18.38, "PBEsol": 17.53, "RPBE": 19.19}, {"member": "bare Mo(110)", "note": "Its own record lists a doubt.", "r²SCAN": 28.19, "r²SCAN+rVV10": 27.98, "PBEsol": 26.89, "RPBE": 28.98}], "agreement": {"margin": 0.2, "all methods": {"on_each_member's_sign": {"agree": 2, "disagree": 0}, "on_each_pair's_order": {"agree": 1, "disagree": 0}}, "r²SCAN+rVV10 against r²SCAN": {"on_each_member's_sign": {"agree": 2, "disagree": 0}, "on_each_pair's_order": {"agree": 1, "disagree": 0}, "mean_difference": -0.22, "mean_absolute_difference_as_percent_of_the_mean_size": 0.9, "mean_absolute_difference_in_changes_between_members_as_percent_of_their_mean_size": 0.2}, "PBEsol against r²SCAN": {"on_each_member's_sign": {"agree": 2, "disagree": 0}, "on_each_pair's_order": {"agree": 1, "disagree": 0}, "mean_difference": -1.19, "mean_absolute_difference_as_percent_of_the_mean_size": 5.1, "mean_absolute_difference_in_changes_between_members_as_percent_of_their_mean_size": 2.3}, "RPBE against r²SCAN": {"on_each_member's_sign": {"agree": 2, "disagree": 0}, "on_each_pair's_order": {"agree": 1, "disagree": 0}, "mean_difference": 0.685, "mean_absolute_difference_as_percent_of_the_mean_size": 2.9, "mean_absolute_difference_in_changes_between_members_as_percent_of_their_mean_size": 2.2}}}, {"quantity": "the lasting energy of the relaxed slab and of all that left it, in eV", "methods_and_checks": ["Single points in VASP on structures from one r²SCAN trajectory for each member, counted from the slab at rest and the projectile far away. All the methods share those structures, and what an impact leaves is partly chance, so their agreement doesn't make a jump between members a trend. No such energy has been checked against a measurement. The periodic cells are small, which can change what leaves and the damage. Such cells were tested against much larger ones with Ar, on a learned potential. Where either cell lost an atom off its top, both lost as many in about 70%. The counts of broken bonds differed by 28% of their mean. Bonds are judged by distance."], "members": [{"member": "Mo(110), with half a layer of O in threefold hollows (2×1)", "note": "One k-point couples the damage to its periodic images, so each method's value includes +0.13 eV, by which a shifted 2×2 mesh changes r²SCAN's on the same structures. Its own record lists a doubt.", "r²SCAN": 0.37, "r²SCAN+rVV10": 0.38, "PBEsol": 0.33, "RPBE": 0.32}, {"member": "bare Mo(110)", "note": "One k-point couples the damage to its periodic images, so each method's value includes +0.62 eV, by which a shifted 2×2 mesh changes r²SCAN's on the same structures. Its own record lists a doubt.", "r²SCAN": 4.75, "r²SCAN+rVV10": 4.94, "PBEsol": 4.82, "RPBE": 4.33}], "agreement": {"margin": 0.3, "all methods": {"on_each_member's_sign": {"agree": 2, "disagree": 0}, "on_each_pair's_order": {"agree": 1, "disagree": 0}}, "r²SCAN+rVV10 against r²SCAN": {"on_each_member's_sign": {"agree": 2, "disagree": 0}, "on_each_pair's_order": {"agree": 1, "disagree": 0}, "mean_difference": 0.1, "mean_absolute_difference_as_percent_of_the_mean_size": 3.9, "mean_absolute_difference_in_changes_between_members_as_percent_of_their_mean_size": 4.1}, "PBEsol against r²SCAN": {"on_each_member's_sign": {"agree": 2, "disagree": 0}, "on_each_pair's_order": {"agree": 1, "disagree": 0}, "mean_difference": 0.015, "mean_absolute_difference_as_percent_of_the_mean_size": 2.1, "mean_absolute_difference_in_changes_between_members_as_percent_of_their_mean_size": 2.5}, "RPBE against r²SCAN": {"on_each_member's_sign": {"agree": 2, "disagree": 0}, "on_each_pair's_order": {"agree": 1, "disagree": 0}, "mean_difference": -0.235, "mean_absolute_difference_as_percent_of_the_mean_size": 9.2, "mean_absolute_difference_in_changes_between_members_as_percent_of_their_mean_size": 8.4}}}]}